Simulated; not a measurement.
{"formula": "Zr2Fe5GaB2", "space_group": "P4/mbm", "property": "altermagnetism and spin splitting", "method": {"name": "r²SCAN", "program": "dft", "known_error": "Its classing of a given order agreed with a second analysis for all 137 antiferromagnets in our tests, so it is as sure as the calculated order and structure."}, "notes": ["The remaining notes are on the crystal's structure and ground state.", "r²SCAN puts the magnetic metals Cr, Fe and Co too low in energy beside many of their compounds, so one that has been made can seem unstable, most of all where that element is among its competing phases.", "r²SCAN can give a metal moments that are too large, or that the real one lacks, and can choose the wrong order."], "caution": "The crystal's structure or ground state is in some doubt; see the notes after the results.", "values": {"is_altermagnet": false, "largest_spin_moment_within_a_sphere_μB": 2.25, "best_other_order_less_best_altermagnet_meV_per_magnetic_atom": -4.7}, "structure": {"cell": {"a": 8.78, "c": 3.195}, "sites": [["Zr", "4g", 0.1805, 0.6805, 0], ["Fe", "2c", 0, 0.5, 0.5], ["Fe", "8j", 0.0623, 0.2241, 0.5], ["Ga", "2a", 0, 0, 0], ["B", "4g", 0.3836, 0.8836, 0]], "relaxed_in": "r²SCAN", "starting_structure": "a calculated one from the Alexandria database"}, "ground_state": {"method": "r²SCAN", "program": "dft", "energy_above_hull_meV_per_atom": 202, "magnetic_order": "antiferromagnetic", "kind_of_order_is_decided_in_this_method": false}, "notes_on_the_results": {"notes": ["In the calculated order, spins are parallel out to 2.89 Å, and opposed in all of the Fe1–Fe1 pairs at 3.19 Å and in all of the Fe2–Fe2 pairs at 3.19 Å. An element's sites are numbered as they come in the structure. The real crystal's pattern can be another.", "It isn't an altermagnet, since a translation takes one spin's atoms to the other's, which makes the two spins' bands the same at every k-point. Of the orders that were searched, the best altermagnet lies 4.7 meV per Fe higher.", "The remaining notes are on the crystal's structure and ground state.", "The magnetic order is undecided, since the lowest states are too close to rank with confidence.", "Against the structure on which the magnetic orders were first compared, the lowest one's relaxation strains the crystal by up to 1.3% and shifts atoms by up to 0.05 Å."]}}